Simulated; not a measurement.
{"formula": "NbFeAs", "space_group": "F-43m", "property": "refractive index and optical absorption", "method": {"name": "r²SCAN by independent particles, moved to HSE06's gap, without excitons, local fields, phonons or spin–orbit coupling", "program": "dft", "known_error": "In our tests on 54 crystals with direct gaps over 1.2 eV, it missed the refractive index measured below the gap by 3% on average, while Abbe numbers were about a quarter too high, and absorption near the edge was often only half the measured."}, "notes": ["The onsets share the error of HSE06's gap. In our tests on eight compounds of Cr, Fe, Co or Ni without moments, HSE06's gap was always wider than the measured one, by 0.5 to 2.3 eV, about as much as it lay above plain r²SCAN's.", "The remaining notes are on the crystal's structure and ground state.", "r²SCAN puts the magnetic metals Cr, Fe and Co too low in energy beside many of their compounds, so one that has been made can seem unstable, most of all where that element is among its competing phases."], "caution": "Some of these results are doubtful; see the notes after them.", "values": {"refractive_index_at_long_wavelengths": 4.22, "electronic_permittivity": 17.8, "refractive_index_at_589_nm": 5.04, "abbe_number": null, "onset_of_direct_absorption_at_1_per_μm_eV": 2.3, "onset_above_band_gap_eV": 0.95, "onset_of_direct_absorption_at_10_per_μm_eV": 2.8, "direct_absorption_at_589_nm_per_μm": 0, "efficiency_of_an_ideal_solar_cell_0.5_μm_thick_by_direct_absorption_percent": 8.2}, "structure": {"cell": {"a": 5.663}, "sites": [["Nb", "4a", 0, 0, 0], ["Fe", "4c", 0.25, 0.25, 0.25], ["As", "4b", 0.5, 0.5, 0.5]], "relaxed_in": "r²SCAN", "starting_structure": "a calculated one from the Alexandria database"}, "ground_state": {"method": "r²SCAN", "program": "dft", "energy_above_hull_meV_per_atom": 79, "magnetic_order": "none"}, "notes_on_the_results": {"notes": ["Every transition is moved up by 0.75 eV, which makes the least direct gap 2.27 eV, as in HSE06. The band gap in HSE06 is 1.35 eV, and without phonons nothing is absorbed between the two.", "The transition across r²SCAN's least direct gap, at X, is allowed: its Kane energy 2|p|²/m is 1.11 eV, as a mean over polarisations.", "Up to 9 eV, the mean ε₂, smoothed by 0.1 eV, has peaks of 42 at 3.0 eV and 32 at 3.9 eV.", "The index rises by 1.0774 from 656 to 486 nm, for an Abbe number of 3.8, which doesn't count, since the crystal absorbs at or near those wavelengths.", "Sunlight (AM1.5G) offers 34.6 mA/cm² above the band gap of 1.35 eV, of which a film 500 nm thick on a mirror, with no reflection at its front, absorbs 8.7 by direct transitions. With only the radiative loss of a perfect absorber with that gap, a film's efficiency would be 8.2%. With so indirect a gap a real film also absorbs with a phonon's help, as silicon does, and could be far more efficient.", "The remaining notes are on the crystal's structure and ground state.", "At its size, the gap in r²SCAN is typically 20 to 40% too narrow, by our tests, and can be under half the real one."]}, "run_times": {"this_property": ["HSE06 single point with band energies (3 atoms, 7×7×7 k-mesh, bands at 2 k-points): 11 s on 16 vCPUs (AMD EPYC).", "r²SCAN single point with independent-particle optics (3 atoms, 9×9×9 k-mesh, 43 bands, k·p interpolation between the k-points): 14 s on 4 vCPUs (AMD EPYC).", "r²SCAN single point with independent-particle optics (3 atoms, 9×9×9 k-mesh, 1 k-point for the optics, 16 empty bands): 7 s on 4 vCPUs (AMD EPYC).", "Together these used 4.3 vCPU-minutes."]}}